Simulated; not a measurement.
{"series": "AlN with n In on cation sites, in a cell of 48 formula units, as a film at -3% strain", "what_changes": "the number n", "about": "These values are gathered from the members' own records, and the series may have further members that aren't given here. A pair of members is compared in the methods that have both. The methods disagree on it if two put it in opposite orders, each by more than any stated margin, and it's otherwise too close to tell if one is within that margin. Signs are counted likewise. A percentage is null where the mean size is within the margin. Agreement between methods doesn't show that they're right.", "quantities": [{"quantity": "the wurtzite phase's gap, in eV", "methods_and_checks": ["DFT, from structures that the learned potential PET-MAD proposed. Each semilocal functional has its own relaxations, and any other method is a single point on those of r²SCAN+rVV10. A film is a bulk cell, strained from its own composition's stress-free wurtzite phase. The gap counts a defect's level. The nearest checks against measurements follow. The HSE06 gap, against AlScN, AlBN, AlYN and ZnMgO films: 12% off on 13 values (mark 10%); the changes are 39% off; 7 of 8 go the right way. This missed our marks."], "members": [{"member": "n = 0 (Al48N48)", "r²SCAN+rVV10": 5.31, "r²SCAN": 5.32, "PBEsol": 4.49, "LDA": 4.72, "HSE06": 6.08, "G₀W₀@r²SCAN": 6.89}, {"member": "n = 4 (Al44In4N48)", "r²SCAN+rVV10": 4.26, "r²SCAN": 4.27, "PBEsol": 3.58, "LDA": 3.82, "HSE06": 5.06}, {"member": "n = 8 (Al40In8N48)", "r²SCAN+rVV10": 3.47, "r²SCAN": 3.49, "PBEsol": 2.88, "LDA": 3.09, "HSE06": 4.28}, {"member": "n = 16 (Al32In16N48)", "r²SCAN+rVV10": 2.44, "r²SCAN": 2.46, "PBEsol": 1.96, "LDA": 2.12, "HSE06": 3.24}], "agreement": {"margin": 0.03, "all methods": {"on_each_member's_sign": {"agree": 4, "disagree": 0}, "on_each_pair's_order": {"agree": 6, "disagree": 0}}, "r²SCAN against r²SCAN+rVV10": {"on_each_member's_sign": {"agree": 4, "disagree": 0}, "on_each_pair's_order": {"agree": 6, "disagree": 0}, "mean_difference": 0.015, "mean_absolute_difference_as_percent_of_the_mean_size": 0.4, "mean_absolute_difference_in_changes_between_members_as_percent_of_their_mean_size": 0.4}, "PBEsol against r²SCAN+rVV10": {"on_each_member's_sign": {"agree": 4, "disagree": 0}, "on_each_pair's_order": {"agree": 6, "disagree": 0}, "mean_difference": -0.642, "mean_absolute_difference_as_percent_of_the_mean_size": 16.6, "mean_absolute_difference_in_changes_between_members_as_percent_of_their_mean_size": 11.8}, "LDA against r²SCAN+rVV10": {"on_each_member's_sign": {"agree": 4, "disagree": 0}, "on_each_pair's_order": {"agree": 6, "disagree": 0}, "mean_difference": -0.432, "mean_absolute_difference_as_percent_of_the_mean_size": 11.2, "mean_absolute_difference_in_changes_between_members_as_percent_of_their_mean_size": 9.3}, "HSE06 against r²SCAN+rVV10": {"on_each_member's_sign": {"agree": 4, "disagree": 0}, "on_each_pair's_order": {"agree": 6, "disagree": 0}, "mean_difference": 0.795, "mean_absolute_difference_as_percent_of_the_mean_size": 20.5, "mean_absolute_difference_in_changes_between_members_as_percent_of_their_mean_size": 1.3}}}, {"quantity": "the barrier to uniform reversal by the layered hexagonal structure, in meV per formula unit", "methods_and_checks": ["DFT, from structures that the learned potential PET-MAD proposed. Each semilocal functional has its own relaxations, and any other method is a single point on those of r²SCAN+rVV10. A film is a bulk cell, strained from its own composition's stress-free wurtzite phase. A barrier is its top over the starting state, so it leaves out the larger climb from any lower structure on the way. Barriers have no measured values. The nearest checks against measurements follow, for r²SCAN+rVV10. The steepest slope of a uniform reversal's energy against its polarisation, in stress-free cells, against alloy films' coercive fields: 4.0 times as large on 9 values (mark 50%). This missed our marks. In clamped AlScN it's 6 times. Films switch by nuclei and moving walls. That slope's relative changes, against those of coercive fields: the changes are 39% off; 12 of 14 go the right way. This met our marks."], "members": [{"member": "n = 0 (Al48N48)", "r²SCAN+rVV10": 707.7, "r²SCAN": 707.1, "PBEsol": 664.0, "LDA": 685.1, "HSE06": 700.5, "RPA@r²SCAN": 699.9}, {"member": "n = 4 (Al44In4N48)", "r²SCAN+rVV10": 732.0, "r²SCAN": 722.3, "PBEsol": 694.7, "LDA": 720.5, "HSE06": 722.6}, {"member": "n = 8 (Al40In8N48)", "r²SCAN+rVV10": 723.4, "r²SCAN": 706.1, "PBEsol": 690.0, "LDA": 716.9, "HSE06": 710.7}, {"member": "n = 16 (Al32In16N48)", "r²SCAN+rVV10": 691.9, "r²SCAN": 671.5, "PBEsol": 658.4, "LDA": 688.4, "HSE06": 675.8}], "agreement": {"margin": 2.0, "all methods": {"on_each_member's_sign": {"agree": 4, "disagree": 0}, "on_each_pair's_order": {"agree": 4, "disagree": 1, "too_close_to_tell": 1}}, "r²SCAN against r²SCAN+rVV10": {"on_each_member's_sign": {"agree": 4, "disagree": 0}, "on_each_pair's_order": {"agree": 5, "disagree": 0, "too_close_to_tell": 1}, "mean_difference": -12.0, "mean_absolute_difference_as_percent_of_the_mean_size": 1.7, "mean_absolute_difference_in_changes_between_members_as_percent_of_their_mean_size": 49.3}, "PBEsol against r²SCAN+rVV10": {"on_each_member's_sign": {"agree": 4, "disagree": 0}, "on_each_pair's_order": {"agree": 6, "disagree": 0}, "mean_difference": -37.0, "mean_absolute_difference_as_percent_of_the_mean_size": 5.2, "mean_absolute_difference_in_changes_between_members_as_percent_of_their_mean_size": 25.5}, "LDA against r²SCAN+rVV10": {"on_each_member's_sign": {"agree": 4, "disagree": 0}, "on_each_pair's_order": {"agree": 5, "disagree": 1}, "mean_difference": -11.0, "mean_absolute_difference_as_percent_of_the_mean_size": 1.5, "mean_absolute_difference_in_changes_between_members_as_percent_of_their_mean_size": 45.8}, "HSE06 against r²SCAN+rVV10": {"on_each_member's_sign": {"agree": 4, "disagree": 0}, "on_each_pair's_order": {"agree": 6, "disagree": 0}, "mean_difference": -11.3, "mean_absolute_difference_as_percent_of_the_mean_size": 1.6, "mean_absolute_difference_in_changes_between_members_as_percent_of_their_mean_size": 22.1}}}, {"quantity": "the barrier on the lowest free path found, in meV per formula unit", "methods_and_checks": ["DFT, from structures that the learned potential PET-MAD proposed. Each semilocal functional has its own relaxations, and any other method is a single point on those of r²SCAN+rVV10. A film is a bulk cell, strained from its own composition's stress-free wurtzite phase. A barrier is its top over the starting state, so it leaves out the larger climb from any lower structure on the way. On a free path the rows of atoms needn't reverse in step, so its barrier depends on the cell's size. The main method is r²SCAN+rVV10. The other methods have only the saddle that is highest in the main one. Barriers have no measured values. The nearest checks against measurements follow, for r²SCAN+rVV10. The steepest slope of a uniform reversal's energy against its polarisation, in stress-free cells, against alloy films' coercive fields: 4.0 times as large on 9 values (mark 50%). This missed our marks. In clamped AlScN it's 6 times. Films switch by nuclei and moving walls. That slope's relative changes, against those of coercive fields: the changes are 39% off; 12 of 14 go the right way. This met our marks."], "members": [{"member": "n = 0 (Al48N48)", "r²SCAN+rVV10": 110.5, "r²SCAN": 105.8, "PBEsol": 108.6, "LDA": 113.0, "HSE06": 106.9}, {"member": "n = 4 (Al44In4N48)", "r²SCAN+rVV10": 104.4, "r²SCAN": 99.3, "PBEsol": 102.8, "LDA": 107.6, "HSE06": 100.0}, {"member": "n = 8 (Al40In8N48)", "r²SCAN+rVV10": 110.4, "r²SCAN": 103.5, "PBEsol": 109.1, "LDA": 114.5, "HSE06": 103.3}, {"member": "n = 16 (Al32In16N48)", "r²SCAN+rVV10": 101.0, "r²SCAN": 92.8, "PBEsol": 99.3, "LDA": 105.4, "HSE06": 91.0}], "agreement": {"margin": 2.0, "all methods": {"on_each_member's_sign": {"agree": 4, "disagree": 0}, "on_each_pair's_order": {"agree": 5, "disagree": 0, "too_close_to_tell": 1}}, "r²SCAN against r²SCAN+rVV10": {"on_each_member's_sign": {"agree": 4, "disagree": 0}, "on_each_pair's_order": {"agree": 5, "disagree": 0, "too_close_to_tell": 1}, "mean_difference": -6.23, "mean_absolute_difference_as_percent_of_the_mean_size": 5.8, "mean_absolute_difference_in_changes_between_members_as_percent_of_their_mean_size": 35.7}, "PBEsol against r²SCAN+rVV10": {"on_each_member's_sign": {"agree": 4, "disagree": 0}, "on_each_pair's_order": {"agree": 5, "disagree": 0, "too_close_to_tell": 1}, "mean_difference": -1.63, "mean_absolute_difference_as_percent_of_the_mean_size": 1.5, "mean_absolute_difference_in_changes_between_members_as_percent_of_their_mean_size": 5.5}, "LDA against r²SCAN+rVV10": {"on_each_member's_sign": {"agree": 4, "disagree": 0}, "on_each_pair's_order": {"agree": 5, "disagree": 0, "too_close_to_tell": 1}, "mean_difference": 3.55, "mean_absolute_difference_as_percent_of_the_mean_size": 3.3, "mean_absolute_difference_in_changes_between_members_as_percent_of_their_mean_size": 19.1}, "HSE06 against r²SCAN+rVV10": {"on_each_member's_sign": {"agree": 4, "disagree": 0}, "on_each_pair's_order": {"agree": 5, "disagree": 0, "too_close_to_tell": 1}, "mean_difference": -6.28, "mean_absolute_difference_as_percent_of_the_mean_size": 5.9, "mean_absolute_difference_in_changes_between_members_as_percent_of_their_mean_size": 63.5}}}, {"quantity": "the polarisation that reverses by the layered hexagonal structure, in μC/cm²", "methods_and_checks": ["DFT, from structures that the learned potential PET-MAD proposed. Each semilocal functional has its own relaxations, and any other method is a single point on those of r²SCAN+rVV10. A film is a bulk cell, strained from its own composition's stress-free wurtzite phase. The nearest checks against measurements follow, for r²SCAN+rVV10. The polarisation, against the remanent one of AlScN, AlBN, AlYN, AlGdN, GaScN and ZnMgO films: 7% off on 15 values (mark 10%); the changes are 37% off; 6 of 6 go the right way. This met our marks."], "members": [{"member": "n = 0 (Al48N48)", "r²SCAN+rVV10": 149.8, "r²SCAN": 149.4, "PBEsol": 149.0, "LDA": 151.7}, {"member": "n = 4 (Al44In4N48)", "r²SCAN+rVV10": 147.2, "r²SCAN": 146.7, "PBEsol": 146.6, "LDA": 149.3}, {"member": "n = 8 (Al40In8N48)", "r²SCAN+rVV10": 144.9, "r²SCAN": 144.3, "PBEsol": 144.5, "LDA": 147.2}, {"member": "n = 16 (Al32In16N48)", "r²SCAN+rVV10": 140.0, "r²SCAN": 139.3, "PBEsol": 139.8, "LDA": 142.5}], "agreement": {"margin": 0.3, "all methods": {"on_each_member's_sign": {"agree": 4, "disagree": 0}, "on_each_pair's_order": {"agree": 6, "disagree": 0}}, "r²SCAN against r²SCAN+rVV10": {"on_each_member's_sign": {"agree": 4, "disagree": 0}, "on_each_pair's_order": {"agree": 6, "disagree": 0}, "mean_difference": -0.55, "mean_absolute_difference_as_percent_of_the_mean_size": 0.4, "mean_absolute_difference_in_changes_between_members_as_percent_of_their_mean_size": 3.2}, "PBEsol against r²SCAN+rVV10": {"on_each_member's_sign": {"agree": 4, "disagree": 0}, "on_each_pair's_order": {"agree": 6, "disagree": 0}, "mean_difference": -0.5, "mean_absolute_difference_as_percent_of_the_mean_size": 0.3, "mean_absolute_difference_in_changes_between_members_as_percent_of_their_mean_size": 6.3}, "LDA against r²SCAN+rVV10": {"on_each_member's_sign": {"agree": 4, "disagree": 0}, "on_each_pair's_order": {"agree": 6, "disagree": 0}, "mean_difference": 2.2, "mean_absolute_difference_as_percent_of_the_mean_size": 1.5, "mean_absolute_difference_in_changes_between_members_as_percent_of_their_mean_size": 6.3}}}]}